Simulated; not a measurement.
{"formula": "Ba6Cd2In", "space_group": "Fmmm", "property": "Bader charges", "method": {"name": "r²SCAN, with Bader's analysis of the density", "program": "our DFT code", "known_error": "In our tests on over 100 crystals, our DFT code's and VASP's mean charges of an element differed by 0.01 e in the median, and by about 0.3 e at most, in perchlorates, where our DFT code's match a calculation with all the electrons."}, "notes": ["A Bader charge is not an oxidation state: in a salt it's usually smaller, and in an alloy it also counts how the atoms share the space.", "Our own script averages the atoms' charges, and gives any maximum of the density on a bond between two like atoms of a non-metal or metalloid to those atoms.", "Electrons between the atoms, as in an electride, count as an atom's unless the density has a maximum there."], "structure": {"cell": {"a": 6.082, "b": 15.476, "c": 18.231}, "sites": [["Ba", "8h", 0, 0.3709, 0], ["Ba", "16m", 0, 0.1279, 0.1666], ["Cd", "8i", 0, 0, 0.3334], ["In", "4a", 0, 0, 0]], "relaxed_in": "r²SCAN", "starting_structure": "a calculated one from the Alexandria database"}, "values": {"mean_charges_e": {"Ba": 0.82, "Cd": -1.56, "In": -1.8}, "mean_basin_volumes_Å3": {"Ba": 43.5, "Cd": 54.8, "In": 58.5}}, "ground_state": {"method": "r²SCAN", "program": "our DFT code", "energy_above_hull_meV_per_atom": 6, "magnetic_order": "none"}, "run_times": {"this_property": ["Our DFT code, r²SCAN single point with Bader charges (9 atoms, 256 k-points): 48 s on 4 vCPUs (Intel Xeon)."]}}